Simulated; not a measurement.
{"material": "amorphous Ge₄₁S₂₂Te₂₀Se₁₇", "family": "selector and phase-change alloys", "design": {"base": "Ge", "second": "S", "second_percent": 22, "third": "Te", "third_percent": 20, "fourth": "Se", "fourth_percent": 17}, "nominal_atomic_percent": {"Ge": 41.0, "S": 22.0, "Se": 17.0, "Te": 20.0}, "method": "One cell of this glass, which learned potentials quenched from the melt and DFT then relaxed. One cell's values scatter about the glass's. The melts were cooled under a load, which was chosen to bring six trial glasses near their measured densities. So fast a quench leaves more disorder than a real glass has, and the composition may really crystallise or unmix. VASP then calculated the cells in r²SCAN+rVV10 at one k-point, without spin. A cell counts as relaxed if no force is over 0.15 eV/Å. A learned potential proposes how the ions follow a strain or a field, and directions in which it slides are pinned. That can leave one cell's modulus a fifth too high. The moduli are Voigt's averages, an upper bound. Neighbours are counted within 0.4 Å of the sum of their covalent radii but not across four-membered rings, and their means are over the atoms. The mean bond length averages each kind of bond's median. The formation energy is from the elements' crystals and molecules, whose runs had their own cutoff and k-meshes, with no correction. The electrons' responses are plain r²SCAN's. The spectrum is of independent electrons on a finer mesh, with the empty bands raised by HSE06's shift. Tauc's line is fitted where α is 100,000 to 400,000 per cm. The index is at 1550 nm, from that spectrum alone. The index leaves out the defects' absorption, below the Tauc gap or under 0.25 eV in r²SCAN. A nearly gapless cell's index can be a fifth from the others'.", "check_against_measurements": {"summary": "Against measurements on chalcogenide films and glasses, this method's mean error, and its root-mean-square error in a change, were: density 3% low and 4% (32 cases, and 1 with no value); Young's modulus 14% low and 20% (32 cases); index 7% high and 11% (18 cases); dielectric constant κ 4% high and 24% (8 cases, and 2 with no value); Tauc gap 22% low and 29% (27 cases). Over amorphous materials of all sorts, they were 1% high and 2% for 50 bond lengths, and 1% high and 13% for 53 coordination numbers. Between like materials the Tauc gap did no better than predicting no change. There were too few cases to judge dielectric constant κ. No formation energy or thermal conductivity was compared.", "properties": {"density": {"bar": "met", "least_change_taken_as_resolved": "10%"}, "Young's modulus": {"bar": "missed, with an error in a change of 20%, against a bar of 13% and 44% for predicting no change", "least_change_taken_as_resolved": "22%"}, "refractive index": {"bar": "missed, with an error in a change of 11%, against a bar of 3.5% and 22% for predicting no change", "least_change_taken_as_resolved": "13%"}, "mean bond length": {"bar": "missed, with an error in a change of 2.7% among films, against a bar of 2% and 22% for predicting no change", "least_change_taken_as_resolved": "4%"}, "mean coordination number": {"bar": "missed, with an error in a change of 13% (15% among films), against a bar of 10% and 69% for predicting no change", "least_change_taken_as_resolved": "17%"}}, "failed": {"Tauc gap, between like materials": "an error in a change of 29%, against a bar of 9% and 24% for predicting no change"}}, "atoms_in_the_cell": {"Ge": 41, "S": 22, "Se": 17, "Te": 20}, "density_g_per_cm3": 4.507, "youngs_modulus_gpa": 29.136, "mean_coordination": 2.78, "mean_bond_length_angstrom": 2.44, "formation_energy_ev_per_atom": -0.119, "bulk_modulus_gpa": 21.989, "shear_modulus_gpa": 11.389, "failures": [], "structure_from_the_learned_potential": {"cubic_cell_side_angstrom": 14.118, "positions_angstrom": {"Ge": [[3.112, 10.372, 11.583], [11.153, 4.034, 9.507], [4.611, 5.999, 12.62], [1.59, 9.881, 7.78], [0.371, 6.458, 4.054], [13.681, 2.208, 2.623], [3.6, 12.5, 3.188], [1.524, 2.396, 13.593], [10.917, 13.836, 2.036], [6.654, 11.444, 6.245], [10.341, 5.712, 6.522], [7.502, 0.411, 6.442], [12.887, 7.487, 8.695], [2.552, 0.125, 13.561], [12.642, 0.007, 10.19], [3.299, 8.99, 4.419], [11.101, 10.458, 0.189], [5.427, 11.38, 1.876], [9.316, 12.266, 8.724], [3.653, 12.608, 8.579], [7.929, 11.723, 1.187], [8.775, 2.471, 11.696], [4.348, 2.2, 8.259], [4.529, 3.671, 11.668], [7.162, 8.623, 13.321], [1.683, 2.294, 5.231], [8.859, 8.163, 8.548], [6.968, 6.402, 6.123], [4.173, 0.138, 4.948], [10.065, 10.241, 11.877], [2.255, 4.393, 1.068], [11.249, 13.789, 6.074], [0.539, 5.468, 11.628], [1.424, 10.96, 0.689], [7.329, 4.382, 0.319], [8.781, 6.537, 10.563], [1.483, 9.02, 10.093], [5.678, 1.784, 12.944], [5.188, 4.893, 3.724], [12.151, 3.301, 12.985], [8.754, 5.05, 3.5]], "S": [[8.622, 10.265, 9.52], [10.505, 7.925, 6.917], [10.279, 1.845, 13.12], [9.301, 7.99, 12.374], [7.217, 0.889, 11.622], [1.961, 0.141, 5.635], [13.688, 2.789, 4.912], [10.798, 5.129, 4.418], [8.672, 13.779, 1.712], [6.457, 2.399, 0.846], [7.117, 13.169, 4.741], [8.36, 5.012, 7.219], [11.072, 5.886, 10.686], [11.961, 4.511, 7.476], [7.332, 13.357, 8.358], [7.686, 4.407, 12.246], [4.748, 13.909, 13.458], [4.445, 12.347, 6.48], [4.047, 0.447, 9.608], [7.747, 6.953, 4.085], [13.607, 1.51, 13.555], [5.733, 1.895, 6.5]], "Se": [[11.211, 2.062, 2.273], [7.273, 3.311, 3.905], [5.671, 6.058, 0.655], [6.775, 8.345, 7.407], [10.338, 13.275, 10.575], [12.775, 2.67, 10.555], [12.052, 12.704, 0.266], [10.307, 11.7, 6.707], [9.182, 2.745, 9.386], [4.805, 11.133, 10.035], [4.87, 5.423, 6.121], [5.56, 3.802, 9.551], [1.374, 12.22, 8.195], [9.357, 5.173, 1.213], [3.481, 8.819, 6.801], [2.715, 7.053, 3.209], [1.922, 10.771, 3.639]], "Te": [[5.661, 7.809, 11.108], [1.636, 13.585, 1.806], [2.221, 3.473, 7.461], [7.67, 11.371, 12.703], [13.857, 4.902, 1.772], [1.316, 12.329, 12.18], [1.578, 6.529, 9.374], [12.302, 12.752, 3.946], [3.407, 2.771, 3.299], [9.474, 9.924, 2.217], [2.212, 6.701, 13.344], [9.602, 1.685, 5.744], [13.152, 9.406, 10.767], [4.084, 9.941, 0.067], [5.812, 9.707, 3.882], [13.208, 8.844, 0.553], [2.013, 3.161, 11.112], [13.069, 8.652, 3.312], [13.045, 0.607, 7.642], [13.564, 9.211, 6.619]]}}, "structure_relaxed_by_dft": {"cubic_cell_side_angstrom": 14.081, "positions_angstrom": {"Ge": [[3.104, 10.661, 11.639], [11.153, 4.067, 9.313], [4.653, 6.004, 12.528], [1.38, 9.67, 7.996], [0.573, 6.293, 4.242], [13.706, 2.328, 2.55], [3.586, 12.522, 3.047], [1.561, 2.53, 13.591], [10.977, 13.908, 1.981], [6.584, 11.362, 6.179], [10.197, 5.782, 6.38], [7.42, 0.374, 6.262], [13.249, 6.803, 9.336], [2.522, 0.224, 13.534], [12.55, 0.079, 10.179], [3.182, 8.971, 4.371], [11.149, 10.428, 0.419], [5.457, 11.447, 1.781], [9.238, 12.227, 8.607], [3.529, 12.508, 8.501], [8.013, 11.829, 1.252], [8.793, 2.44, 11.575], [4.22, 2.185, 8.155], [4.617, 3.664, 11.539], [7.452, 8.595, 13.503], [1.634, 2.341, 5.245], [8.709, 8.221, 8.395], [6.806, 6.392, 6.047], [4.004, 0.084, 4.963], [10.301, 10.166, 12.015], [2.268, 4.517, 1.12], [11.179, 13.794, 6.012], [0.783, 5.524, 11.266], [1.331, 10.755, 1.002], [7.313, 4.325, 0.25], [8.662, 6.671, 10.479], [1.795, 8.931, 10.325], [5.711, 1.764, 12.827], [5.138, 4.799, 3.634], [12.114, 3.437, 12.894], [8.653, 5.069, 3.402]], "S": [[8.594, 10.257, 9.466], [10.136, 8.014, 6.569], [10.314, 1.872, 13.007], [9.477, 7.928, 12.374], [7.271, 0.813, 11.542], [1.904, 0.195, 5.819], [13.629, 2.858, 4.839], [10.701, 5.204, 4.281], [8.717, 13.899, 1.751], [6.483, 2.322, 0.787], [6.95, 13.075, 4.596], [8.246, 5.005, 7.099], [11.082, 6.056, 10.346], [11.877, 4.563, 7.263], [7.247, 13.333, 8.197], [7.679, 4.373, 12.125], [4.709, 13.877, 13.353], [4.308, 12.182, 6.419], [3.928, 0.409, 9.482], [7.535, 6.927, 3.962], [13.593, 1.641, 13.427], [5.462, 1.718, 6.275]], "Se": [[11.237, 2.168, 2.184], [7.23, 3.267, 3.808], [5.596, 5.915, 0.656], [6.514, 8.281, 7.409], [10.252, 13.298, 10.438], [12.77, 2.796, 10.454], [11.981, 12.734, 0.16], [10.224, 11.685, 6.568], [9.186, 2.782, 9.26], [4.781, 11.108, 9.962], [4.756, 5.312, 6.043], [5.614, 3.685, 9.374], [1.229, 12.038, 8.115], [9.307, 5.199, 1.134], [3.007, 8.433, 6.675], [2.681, 7.096, 3.047], [1.834, 10.847, 3.627]], "Te": [[5.87, 7.977, 11.322], [1.531, 13.531, 1.774], [2.094, 3.554, 7.465], [7.866, 11.295, 12.745], [13.803, 5.06, 1.823], [1.312, 12.566, 11.939], [2.649, 6.593, 9.59], [12.394, 12.887, 3.911], [3.415, 2.547, 3.3], [9.464, 10.051, 2.431], [2.214, 6.59, 13.348], [9.506, 1.683, 5.534], [13.507, 8.667, 11.363], [4.069, 9.909, 0.021], [5.681, 9.693, 3.799], [13.158, 8.799, 1.177], [2.109, 3.087, 11.05], [13.216, 8.658, 4.081], [12.984, 0.587, 7.606], [13.09, 8.86, 7.367]]}}, "run_times": ["melt and quench on a learned NEP in LAMMPS, and an anneal on PET-MAD-S 1.6, 6 runs (100 atoms): 1,096 to 1,120 s each on 4 vCPUs (AMD EPYC).", "r²SCAN+rVV10 relaxation in VASP, 6 runs (100 atoms): 452 to 2,426 s each on 16 vCPUs (AMD EPYC, Intel Xeon).", "r²SCAN response to a field in VASP, 4 runs (100 atoms): 2,675 to 3,487 s each on 16 vCPUs (AMD EPYC).", "r²SCAN+rVV10 force constants in VASP, 4 runs (100 atoms): 378 to 1,926 s each on 16 vCPUs (AMD EPYC, Intel Xeon).", "r²SCAN+rVV10 elastic constants in VASP, 6 runs (100 atoms): 861 to 1,587 s each on 16 vCPUs (AMD EPYC).", "HSE06 levels in VASP, 4 runs (100 atoms): 173 to 272 s each on 16 vCPUs (AMD EPYC, Intel Xeon).", "r²SCAN optical spectrum in VASP, 4 runs (100 atoms): 350 to 796 s each on 16 vCPUs (AMD EPYC, Intel Xeon)."]}